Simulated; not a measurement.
{"formula": "MgFeTi(PO4)3", "space_group": "R3c", "property": "electric field gradients and quadrupole couplings", "method": {"name": "r²SCAN+U (U = 2.5 eV on Fe and 1.4 eV on Ti)", "program": "dft", "known_error": "In our tests on 74 crystals, none a known magnet or with a U, 83 quadrupole couplings lay typically 10% from the measured ones, but small ones can be far off, and in four salts with nearly degenerate d orbitals Fe's Mössbauer splittings were mostly 1.6 to 3 times too large."}, "notes": ["The gradients are for atoms at rest. Vzz is the tensor's principal value of largest size. A coupling is the size of eQVzz/h, for the isotope's tabulated quadrupole moment Q (Stone, IAEA, INDC(NDS)-0833, 2021). A site's number counts its element's sites in the structure's order.", "The gradients are those of the magnetic state, whose order, uneven filling of the orbitals or slight distortion can give a site a gradient or an asymmetry that the structure's symmetry forbids. Where it makes a site's atoms differ, the largest is given. An NQR line leaves out the hyperfine field of that order, which would split it.", "The remaining notes are on the crystal's structure and ground state.", "In our tests on oxides, the gap in r²SCAN with a U missed measured ones by 0.5 eV on average, and was about as often too wide as too narrow.", "r²SCAN+U can choose the wrong magnetic order, or give one to a crystal that really has none."], "structure": {"cell": {"a": 8.553, "c": 20.486}, "sites": [["Mg", "6a", 0, 0, 0.0004], ["Fe", "6a", 0, 0, 0.1425], ["Ti", "6a", 0, 0, 0.3541], ["P", "18b", 0.0383, 0.3702, 0.4139], ["O", "18b", 0.0032, 0.1913, 0.8085], ["O", "18b", 0.0175, 0.1809, 0.4237], ["O", "18b", 0.1447, 0.463, 0.3535], ["O", "18b", 0.166, 0.4824, 0.7397]], "relaxed_in": "r²SCAN+U (U = 2.5 eV on Fe and 1.4 eV on Ti)", "starting_structure": "a calculated one from the Materials Project"}, "values": {"sites": {"Mg": {"Vzz_1e21_V_per_m2": -0.97, "asymmetry": 0.0, "isotope": "25Mg", "quadrupole_coupling_size_MHz": 4.67, "highest_NQR_line_MHz": 1.4}, "Fe": {"Vzz_1e21_V_per_m2": 1.57, "asymmetry": 0.0}, "Ti": {"Vzz_1e21_V_per_m2": 0.3, "asymmetry": 0.0, "Vzz_axis": "along c", "isotope": "49Ti", "quadrupole_coupling_size_MHz": 1.8, "highest_NQR_line_MHz": 0.385}, "P": {"Vzz_1e21_V_per_m2": 2.06, "asymmetry": 0.54}, "O1": {"Vzz_1e21_V_per_m2": 9.9, "asymmetry": 0.07, "isotope": "17O", "quadrupole_coupling_size_MHz": 6.13, "highest_NQR_line_MHz": 1.84}, "O2": {"Vzz_1e21_V_per_m2": 9.37, "asymmetry": 0.63, "isotope": "17O", "quadrupole_coupling_size_MHz": 5.8, "highest_NQR_line_MHz": 1.63}, "O3": {"Vzz_1e21_V_per_m2": 10.0, "asymmetry": 0.13, "isotope": "17O", "quadrupole_coupling_size_MHz": 6.2, "highest_NQR_line_MHz": 1.85}, "O4": {"Vzz_1e21_V_per_m2": 9.56, "asymmetry": 0.57, "isotope": "17O", "quadrupole_coupling_size_MHz": 5.92, "highest_NQR_line_MHz": 1.68}}}, "ground_state": {"method": "r²SCAN+U", "program": "dft", "energy_above_hull_meV_per_atom": 3, "magnetic_order": "antiferromagnetic"}, "run_times": {"this_property": ["r²SCAN+U single point with electric field gradients (36 atoms, 108 k-points, spin-polarised): 44 s on 16 vCPUs (AMD EPYC)."]}}